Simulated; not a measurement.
{"formula": "Ca4LaPd2", "space_group": "P2_1/m", "property": "plasma frequency and Fermi velocity", "method": {"name": "r²SCAN", "program": "The DFT code and BoltzTraP2 26.3.1", "known_error": "In our tests on 28 metals, its plasma frequencies missed the measured ones by 13% in the median and were mostly too high, most of all in the magnets Fe and FeSn, at 1.7 and 2.6 times the measured."}, "notes": ["BoltzTraP2 interpolated the bands from 2820 irreducible k-points. The sums over the Fermi surface are at 300 K, without spin–orbit coupling. The plasma frequency is Drude's, unscreened. All electrons are taken to have one mean free path λ, which isn't calculated. Correlations that make electrons heavier are left out."], "caution": "The crystal's structure or ground state is in some doubt; see the notes after the results.", "values": {"plasma_frequency_eV": 2.3, "rms_fermi_velocity_1e5_m_per_s": 2.67, "resistivity_times_mean_free_path_1e-16_ohm_m2": 26.9, "lowest_plasma_frequency_eV": 2.05, "highest_plasma_frequency_eV": 2.63, "resistivity_times_mean_free_path_along_best_axis_1e-16_ohm_m2": 21.3, "resistivity_times_mean_free_path_along_worst_axis_1e-16_ohm_m2": 32.1}, "structure": {"cell": {"a": 8.182, "b": 6.609, "c": 8.417, "beta": 112.46}, "sites": [["Ca", "2e", 0.1081, 0.25, 0.4783], ["Ca", "2e", 0.8422, 0.25, 0.7699], ["Ca", "4f", 0.2657, 0.5008, 0.9162], ["La", "2e", 0.4755, 0.25, 0.351], ["Pd", "2e", 0.1026, 0.25, 0.1303], ["Pd", "2e", 0.4763, 0.25, 0.7389]], "relaxed_in": "r²SCAN", "starting_structure": "a calculated one from the Alexandria database"}, "ground_state": {"method": "r²SCAN", "program": "dft", "energy_above_hull_meV_per_atom": 99, "magnetic_order": "none"}, "notes_on_the_results": {"notes": ["The plasma frequency is 2.63 eV at 14° from [10−1], 2.18 along b and 2.05 at 12° from [101], with a root mean square of 2.30. On their own k-mesh, these sums have 0.85 states per eV and atom at the Fermi level.", "The resistivity times λ is 21.3 × 10⁻¹⁶ Ω m² at 18° from a, 29.8 along b and 32.1 at 18° from the normal to the ab plane, with a harmonic mean of 26.9.", "The remaining notes are on the crystal's structure and ground state.", "Started from a learned potential's guess instead, DFT relaxes the crystal into another form, with space group P2_1/m and 30.59 Å³ per atom, which is 6 meV per atom lower, and which the energy above the hull doesn't count."]}, "run_times": {"this_property": ["r²SCAN single point with band energies, 11 runs (14 atoms, 96 k-points): from 28 s (bands at 56 k-points) to 97 s (bands at 940 k-points) on 16 vCPUs, summing to 12 min.", "BoltzTraP2, band interpolation and Boltzmann transport, 5 runs (14 atoms): from 3 s (8 bands, 56 irreducible k-points) to 39 s (9 bands, 2,820 irreducible k-points) on 4 vCPUs (AMD EPYC), summing to 55 s.", "Together these used 3.2 vCPU-hours."]}}